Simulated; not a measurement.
{"reaction": "ZnMe(OH) → Zn(OH) + Me", "what": "Loss of Me from hydroxo(methyl)zinc as a radical, in the gas", "ligands": {"Me": "methyl", "OH": "hydroxo"}, "about": "Each species is calculated as one uncharged molecule in vacuum, in its lowest form found, whatever its form in a real solid, liquid or vapour. Molecules are chosen to fill series, and some have never been made.", "series": ["Loss of X from Zn(OH)X as a radical, in the gas", "Loss of Me from ZnMeZ as a radical, in the gas"], "method": {"program": "The DFT code, in Gaussian basis sets, with all electrons and scalar relativity (X2C).", "structures": "Shapes, conformers and spins were searched with the learned potential OrbMol-v2. The lowest few of each spin were then relaxed in PBE0-D3(BJ), which also gave the harmonic vibrations. That used x2c-TZVPPall on C and H, and the energies' basis on other atoms.", "energies": "Single points on those structures, each with a search for lower electronic states, in x2c-TZVPPall (quadruple zeta from K on) with added diffuse functions, and with no counterpoise correction. Open shells are unrestricted, and so is a singlet where that lowers it. Each species has the spin that is lowest in ωB97M-V, which is the main method. ωB97M(2) is a double hybrid.", "CCSD(T)": "On restricted Hartree–Fock orbitals, in x2c-TZVPPall, plus MP2's change on going to x2c-QZVPPall with added diffuse functions. Hf to Hg instead have cc-pwCVTZ-PP and cc-pwCVQZ-PP, with core potentials. The valence is correlated, with any shells just under it, and the rest is frozen. It isn't extrapolated to a complete basis.", "thermal_terms": "An ideal gas at 1 bar, of rigid rotors with PBE0-D3(BJ)'s unscaled harmonic vibrations. The entropy of modes under about 100 cm⁻¹ is damped by Grimme's formula. Only one conformer counts, so entropies and free energies of floppy molecules are rough. All the methods share these terms, and the spin–orbit shift.", "charges_and_bond_orders": "Intrinsic charges and spin populations come from the DFT code's own form of intrinsic atomic orbitals, and bond orders are Wiberg–Mayer indices in similar orbitals.", "spin_orbit_coupling": "Only degenerate radicals' first-order lowering is counted, from their PBE0 orbitals, or for a free atom from the DFT code's built-in PBE atom."}, "check_against_measurements": "Bonds like this one missed the check: ωB97M-V puts the first bonds of ZnEt2, CdMe2 and HgMe2 15 to 26% over their measured values, and CCSD(T) is high too. On 36 measured main-group bond enthalpies (nearly all to H, halogens or alkyls, and none of them to Ga or In), ωB97M-V is off by a mean of 10 kJ/mol (3.1%), and passes the marks that were set beforehand.", "check_of_the_search": "Of 139 random reactions that were searched again, with 2.5 times the effort and other random starts, 0 of 263 species and 2 of 32 saddles came out over 4 kJ/mol lower. The largest fall in a barrier was 41 kJ/mol (13%). The reaction enthalpies moved by a mean of 0.1 kJ/mol (0.04%). That leaves out 1 whose repeat hadn't ended.", "products_less_reactants": {"enthalpy_at_298_K_kJ_per_mol": {"ωB97M-V": 319.9, "PBE0-D3(BJ)": 307.0, "r²SCAN-D4": 297.4, "ωB97M(2)": 321.9, "CCSD(T)": 328.5}, "agreement": "The 5 values agree on its sign. They span 31 kJ/mol, or 10% of ωB97M-V's.", "its_parts_kJ_per_mol": {"ωB97M-V electronic energy": 333.2, "spin–orbit shift": 0.0, "PBE0-D3(BJ) zero-point energy": -17.1, "heating to 298 K": 3.8}, "PBE0-D3(BJ)_entropy_at_298_K_J_per_mol_K": 138, "ωB97M-V_Gibbs_energy_at_1_bar_kJ_per_mol": {"298 K": 279, "500 K": 249, "700 K": 220}, "D3(BJ)_dispersion's_part_of_PBE0's_value_kJ_per_mol": 3.5}, "the_broken_bond_in_PBE0-D3(BJ)": {"ligand": "Me", "distances_Å": {"Zn–C": 1.905}, "bond_order": 0.67, "relaxed_force_constant_N_per_m": 245, "ligand's_intrinsic_charge_e": -0.52, "ligand's_Bader_charge_e": -0.34, "electronic_energy_to_part_the_unrelaxed_fragments_kJ_per_mol": 356, "their_relaxation_afterwards_kJ_per_mol": {"the rest": -2, "the ligand": -34}}, "ceilings_on_the_rate": {"method": "A rough ceiling, as no path was searched: the equilibrium constant, times the rate at which the two products would rejoin if every collision of hard spheres 5 Å across did so, and at most kT/h. A barrier to rejoining, a change of spin or the need to line up makes the real rate lower, perhaps by powers of ten. It's the forward rate alone, in the high-pressure limit, so a small molecule at a reactor's pressure can be far slower, and a surface far faster. The rates aren't checked against measurements, and an error of 10 kJ/mol changes one 8-fold at 300 °C. The methods share their entropies, whose error can be tenfold too, and isn't in the spread.", "200 °C": {"log10_of_the_rate_per_s": {"ωB97M-V": -17.9, "PBE0-D3(BJ)": -16.5, "r²SCAN-D4": -15.5, "ωB97M(2)": -18.2, "CCSD(T)": -18.9}, "spread_across_methods_in_powers_of_ten": 3.4, "in_ωB97M-V": {"set_by": "the products' parting", "ΔH_kJ_per_mol": 320, "log10_of_the_prefactor_of_exp(−ΔH/RT)_per_s": 17.4}}, "300 °C": {"log10_of_the_rate_per_s": {"ωB97M-V": -11.8, "PBE0-D3(BJ)": -10.6, "r²SCAN-D4": -9.7, "ωB97M(2)": -12.0, "CCSD(T)": -12.6}, "spread_across_methods_in_powers_of_ten": 2.8, "in_ωB97M-V": {"set_by": "the products' parting", "ΔH_kJ_per_mol": 319, "log10_of_the_prefactor_of_exp(−ΔH/RT)_per_s": 17.3}}, "400 °C": {"log10_of_the_rate_per_s": {"ωB97M-V": -7.4, "PBE0-D3(BJ)": -6.4, "r²SCAN-D4": -5.7, "ωB97M(2)": -7.6, "CCSD(T)": -8.1}, "spread_across_methods_in_powers_of_ten": 2.4, "in_ωB97M-V": {"set_by": "the products' parting", "ΔH_kJ_per_mol": 318, "log10_of_the_prefactor_of_exp(−ΔH/RT)_per_s": 17.2}}}, "species": [{"species": "ZnMe(OH)", "name": "hydroxo(methyl)zinc", "formula": "CH4OZn", "spin": "singlet", "starts_relaxed": {"by the learned potential": 32, "by DFT, until clearly higher": 3}, "in_PBE0-D3(BJ)": {"bonds_to_the_centre": [{"ligand": "Me", "count": 1, "distances_Å": {"Zn–C": 1.905}, "bond_order": 0.67, "relaxed_force_constant_N_per_m": 245, "ligand's_intrinsic_charge_e": -0.52}, {"ligand": "OH", "count": 1, "distances_Å": {"Zn–O": 1.769}, "bond_order": 0.43, "relaxed_force_constant_N_per_m": 351, "ligand's_intrinsic_charge_e": -0.76}], "angles_degrees": {"C–Zn–O": [176]}, "centre's_charge_e": {"intrinsic": 1.28, "Bader": 0.99}, "dipole_moment_D": 1.83, "highest_filled_level_eV": -8.07, "orbital_gap_eV": 7.42, "zero_point_energy_kJ_per_mol": 126.5, "entropy_at_298_K_J_per_mol_K": 308, "strongest_harmonic_infrared_bands_[cm⁻¹,km/mol]": [[691, 77], [713, 67], [722, 29], [756, 56], [3934, 48]], "atoms_Å": "Zn 0.000 0.000 0.000; C 0.301 -1.876 -0.137; H -0.290 -2.297 -0.952; H 0.019 -2.383 0.787; H 1.354 -2.084 -0.336; O -0.361 1.731 0.031; H 0.122 2.260 0.665"}}, {"species": "Zn(OH)", "name": "hydroxozinc", "formula": "HOZn", "spin": "doublet", "⟨S²⟩_in_ωB97M-V": 0.754, "starts_relaxed": {"by the learned potential": 8, "by DFT, until clearly higher": 3}, "in_PBE0-D3(BJ)": {"bonds_to_the_centre": [{"ligand": "OH", "count": 1, "distances_Å": {"Zn–O": 1.813}, "bond_order": 0.51, "relaxed_force_constant_N_per_m": 268, "ligand's_intrinsic_charge_e": -0.77}], "centre's_charge_e": {"intrinsic": 0.77, "Bader": 0.61}, "centre's_intrinsic_spin_population": 0.77, "dipole_moment_D": 1.92, "highest_filled_level_eV": -6.28, "orbital_gap_eV": 3.16, "zero_point_energy_kJ_per_mol": 31.2, "entropy_at_298_K_J_per_mol_K": 252, "strongest_harmonic_infrared_bands_[cm⁻¹,km/mol]": [[592, 68], [734, 35], [3886, 44]], "atoms_Å": "Zn 0.000 0.000 0.000; O -0.788 1.020 -1.275; H -0.180 1.627 -1.703"}}, {"species": "Me", "name": "methyl radical", "formula": "CH3", "smiles": "[CH3]", "spin": "doublet", "⟨S²⟩_in_ωB97M-V": 0.753}], "run_times": ["search over shapes, conformers and spins, with the learned potential OrbMol-v2, 3 runs (3 to 7 atoms): 14 to 20 s each on 4 vCPUs (AMD EPYC, Intel Xeon).", "PBE0-D3(BJ) relaxations and vibrations, in the DFT code, 3 runs (3 to 7 atoms): 14 to 71 s each on 4 vCPUs (AMD EPYC, Intel Xeon).", "single points in four functionals, with PBE0's charges and bond orders, in the DFT code, 3 runs (3 to 7 atoms): 15 to 23 s each on 4 vCPUs (AMD EPYC).", "CCSD(T) in a triple-zeta basis, and MP2 in a quadruple-zeta one, in the DFT code (7 atoms): 13 s on 8 vCPUs (AMD EPYC).", "CCSD(T) in a triple-zeta basis, and MP2 in a quadruple-zeta one, in the DFT code, 2 runs (3 to 4 atoms): 4 to 15 s each on 4 vCPUs (AMD EPYC).", "PBE0-D3(BJ) single points of the two unrelaxed fragments, in the DFT code (3 atoms): 5 s on 4 vCPUs (AMD EPYC)."]}